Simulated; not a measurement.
{"formula": "Y4NiPt3", "space_group": "Pmm2", "property": "electric field gradients and quadrupole couplings", "method": {"name": "r²SCAN", "program": "our DFT code", "known_error": "These runs use's own PAW data, which differ from the ground state's."}, "notes": ["The gradients are for atoms at rest. Vzz is the tensor's principal value of largest size. A coupling is the size of eQVzz/h, for the isotope's tabulated quadrupole moment Q (Stone, IAEA, INDC(NDS)-0833, 2021). A site's number counts its element's sites in the structure's order.", "Spin–orbit coupling is left out, which can move the gradients at and beside Pt. In our tests it moved some heavy elements' by next to nothing, and Bi's in Bi₂Se₃ by over half."], "caution": "Some of these results are doubtful; see the notes after them.", "values": {"sites": {"Y1": {"Vzz_1e21_V_per_m2": 3.46, "asymmetry": 0.07}, "Y2": {"Vzz_1e21_V_per_m2": 1.73, "asymmetry": 0.37}, "Y3": {"Vzz_1e21_V_per_m2": -1.49, "asymmetry": 0.76}, "Y4": {"Vzz_1e21_V_per_m2": 2.53, "asymmetry": 0.72}, "Ni": {"Vzz_1e21_V_per_m2": -2.96, "asymmetry": 0.59, "isotope": "61Ni", "quadrupole_coupling_size_MHz": 11.6, "highest_NQR_line_MHz": 6.13}, "Pt1": {"Vzz_1e21_V_per_m2": -19.2, "asymmetry": 0.96, "Vzz_axis": "along b"}, "Pt2": {"Vzz_1e21_V_per_m2": 14.6, "asymmetry": 0.62, "Vzz_axis": "along a"}, "Pt3": {"Vzz_1e21_V_per_m2": 13.2, "asymmetry": 0.85, "Vzz_axis": "along a"}}}, "structure": {"cell": {"a": 3.805, "b": 4.367, "c": 10.45}, "sites": [["Y", "1a", 0, 0, 0], ["Y", "1b", 0, 0.5, 0.2835], ["Y", "1c", 0.5, 0, 0.5069], ["Y", "1d", 0.5, 0.5, 0.7805], ["Ni", "1a", 0, 0, 0.7187], ["Pt", "1b", 0, 0.5, 0.5679], ["Pt", "1c", 0.5, 0, 0.2308], ["Pt", "1d", 0.5, 0.5, 0.0544]], "relaxed_in": "r²SCAN", "starting_structure": "a calculated one from the Alexandria database"}, "ground_state": {"method": "r²SCAN", "program": "our DFT code", "energy_above_hull_meV_per_atom": 8, "magnetic_order": "none"}, "notes_on_the_results": {"notes": ["By Löwdin's projections in our DFT code, Pt1's d orbitals hold 9.07 electrons, and dxy + dx²−y² − (dxz + dyz)/2 − dz² is +0.02, with z along the axis of Vzz; Pt2's d orbitals hold 9.08 electrons, and dxy + dx²−y² − (dxz + dyz)/2 − dz² is −0.04, with z along the axis of Vzz; Pt3's d orbitals hold 9.07 electrons, and dxy + dx²−y² − (dxz + dyz)/2 − dz² is −0.04, with z along the axis of Vzz. These counts move charge from anions to cations, so they compare only between sites with like neighbours, and to about 0.03 electron. A positive imbalance makes Vzz more positive, but uneven p orbitals, which aren't counted, often outweigh it.", "The gradient at Pt1, Pt2 and Pt3 is what is left of large parts that cancel.", "The gradient at Ni is less sure than the known error says. In our repeats of gradients over 0.3 × 10²¹ V/m² that passed our other checks, our DFT code's and VASP's sizes differed by over a quarter at 17 of 48 sites of Ni, against 4% of the sites of most other elements.", "At Y1, Y2, Y3, Y4 and Ni, a coarser mesh of k-points may change the gradient by up to a quarter, or by 0.04 × 10²¹ V/m² where it is small.", "We haven't compared a gradient at Pt1, Pt2 and Pt3 with measurement, so the known error doesn't cover it.", "Where the asymmetry is near 1, Vzz's sign and axis say little.", "The remaining notes are on the crystal's structure and ground state.", "Another structure of this formula, one from OQMD in space group Pm, lies 7 meV per atom below the crystal."]}, "run_times": {"this_property": ["Our DFT code, r²SCAN single point with electric field gradients (8 atoms, 2,240 k-points): 1.9 min on 4 vCPUs (Intel Xeon).", "Our DFT code, r²SCAN single point with electric field gradients on a coarser k-mesh as a check (8 atoms, 1,080 k-points): 90 s on 4 vCPUs (Intel Xeon).", "Our DFT code, r²SCAN single point (8 atoms, 528 k-points): 47 s on 4 vCPUs (AMD EPYC).", "Together these used 17 vCPU-minutes."]}}